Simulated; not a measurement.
{"formula": "Bi3Mn4O12(NO3)", "space_group": "P312", "property": "spontaneous polarisation and its reversal", "method": {"name": "the symmetry of the structure as r²SCAN+U+rVV10 (U = 1.7 eV on Mn) relaxed it, within 0.03 Å", "program": "dft", "known_error": "A shallow polar well can be lost in this method, as that of SbSI, a real ferroelectric, was in our tests."}, "notes": ["The values leave out spin–orbit coupling.", "The remaining notes are on the crystal's structure and ground state.", "In our tests on oxides, the gap in r²SCAN with a U missed measured ones by 0.5 eV on average, and was about as often too wide as too narrow.", "With spin–orbit coupling a gap in r²SCAN+U+rVV10 is usually too narrow, so it needn't be nearer the real one than the gap without.", "r²SCAN+U+rVV10 can choose the wrong magnetic order, or give one to a crystal that really has none."], "caution": "The crystal's structure or ground state is in some doubt; see the notes after the results.", "structure": {"cell": {"a": 4.961, "c": 13.038}, "sites": [["Bi", "1a", 0, 0, 0], ["Bi", "2g", 0, 0, 0.3565], ["Mn", "2h", "1/3", "2/3", 0.1862], ["Mn", "2i", "2/3", "1/3", 0.1866], ["N", "1d", "1/3", "2/3", 0.5], ["O", "3k", 0.4793, 0.5207, 0.5], ["O", "6l", 0.0008, 0.3634, 0.7297], ["O", "6l", 0.3762, 0.0003, 0.1093]], "relaxed_in": "r²SCAN+U+rVV10 (U = 1.7 eV on Mn)", "starting_structure": "a calculated one from the Materials Project"}, "values": {"spontaneous_polarisation_μC_per_cm2": 0}, "ground_state": {"method": "r²SCAN+U+rVV10", "program": "dft", "energy_above_hull_meV_per_atom": 0, "magnetic_order": "antiferromagnetic"}, "notes_on_the_results": {"notes": ["The polar starting structure relaxes into one that isn't polar, and so has nothing to reverse.", "The remaining notes are on the crystal's structure and ground state.", "The crystal's relaxation began in space group P3 with 23 atoms in the primitive cell, and ended within 0.03 Å of the higher symmetry of space group P312.", "The ground state's band edges weren't searched for again with spin–orbit coupling, so its gap with that may be too wide."]}}